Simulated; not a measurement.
{"formula": "Na4PbO4", "space_group": "P-1", "property": "orbital make-up of the electronic states", "method": {"name": "r²SCAN, with Löwdin's projections of the states", "program": "our DFT code", "known_error": "In our tests on 61 crystals, our DFT code and VASP agreed within 0.05 eV on a centre and 1 point on a share nine times in ten, but another choice of orbitals often changes a share by 10 to 60% of itself, and typically moves a centre by 0.1 eV, or by 0.3 for an early metal's d and 0.7 for a metal's p."}, "notes": ["Our DFT code projects the states on free atoms' orbitals, made orthogonal by Löwdin's method, and our own script averages over energy, so counts and shares are approximate.", "A shell's centre is the mean energy of the middle 80% of its filled states, over all its element's atoms, and its marks are the means around their 10% and 90% points. Its count includes its share of the bonds, so a formally empty shell has one too.", "What a shell has below the lowest energy that is counted, as in the 2s bands of N, O and F, is left out, so its count can be short.", "Energies are from the valence-band top, and states are counted down to −12 eV, or −17 for Pb 6s. A shell may have gaps between its marks, so its centre is a mean and needn't be a level. Weight in a distant band can pull a mark far out, and the centre too.", "The shares of the highest filled and the lowest empty state are means over any states that are degenerate with them. Those within 0.3 eV can differ, since a flatter band nearby can outweigh that state.", "These states are calculated without spin–orbit coupling, which would split Pb 6p.", "The remaining notes are on the crystal's structure and ground state.", "The gap in r²SCAN is typically 20 to 30% too narrow, by our tests."], "caution": "Some of these results are doubtful; see the notes after them.", "values": {"filled_shells": {"Pb 6s": {"electrons_per_atom": 1.1, "centre_eV": -6.8, "lower_mark_eV": -15.6, "upper_mark_eV": -6.0}, "Pb 6p": {"electrons_per_atom": 1.1, "centre_eV": -2.12, "lower_mark_eV": -2.4, "upper_mark_eV": -1.7}, "O 2p": {"electrons_per_atom": 5.1, "centre_eV": -0.88, "lower_mark_eV": -2.6, "upper_mark_eV": -0.2}}, "shares_within_0.3_eV_of_the_valence_band_top_percent": {"O 2p": 97, "the rest": 3}, "shares_within_0.3_eV_of_the_conduction_band_bottom_percent": {"O 2p": 35, "Pb 6s": 11, "Pb 6p": 1, "the rest": 53}, "shares_of_the_highest_filled_state_percent": {"O 2p": 98, "the rest": 2}, "shares_of_the_lowest_empty_state_percent": {"O 2p": 30, "Pb 6s": 10, "Pb 6p": 1, "the rest": 60}}, "structure": {"cell": {"a": 5.931, "b": 5.936, "c": 8.965, "alpha": 70.93, "beta": 82.49, "gamma": 68.76}, "sites": [["Na", "2i", 0.2214, 0.1121, 0.2054], ["Na", "2i", 0.2357, 0.9808, 0.5677], ["Na", "2i", 0.2461, 0.564, 0.4086], ["Na", "2i", 0.2518, 0.7481, 0.9949], ["Pb", "2i", 0.225, 0.3389, 0.7709], ["O", "2i", 0.0107, 0.1155, 0.8041], ["O", "2i", 0.0147, 0.685, 0.6225], ["O", "2i", 0.3419, 0.348, 0.9734], ["O", "2i", 0.4915, 0.1996, 0.6146]], "relaxed_in": "r²SCAN", "starting_structure": "a calculated one from the Materials Project"}, "ground_state": {"method": "r²SCAN", "program": "our DFT code", "energy_above_hull_meV_per_atom": 22, "magnetic_order": "none"}, "notes_on_the_results": {"notes": ["The rest of the states lies in shells that aren't named, such as most elements' outer s, or in no orbital, as between the atoms. At the conduction-band bottom it is so large that the named shells are a poor description. Most metals' empty p shells aren't projected on, so their neighbours' counts and shares take in part of that weight.", "The remaining notes are on the crystal's structure and ground state.", "Learned potentials relaxed some other structures of this formula and put them higher, and DFT didn't calculate them, so one may still be lower."]}, "run_times": {"this_property": ["Our DFT code, r²SCAN single point with density of states (18 atoms, 75 k-points, 770-point k-mesh for the density of states): 43 s on 16 vCPUs (AMD EPYC)."]}}